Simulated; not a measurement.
{"formula": "ZrNiSn", "space_group": "F-43m", "property": "relaxed structure and ground state", "method": {"name": "r²SCANh", "program": "dft", "in_general": "The crystal is relaxed with density functional theory in a plane-wave PAW code, using r²SCANh, a hybrid of r²SCAN with a tenth of exact exchange, with spin. DFT starts from a learned potential's guess (PET-MAD or PET-OMat) where that lies near the starting structure, and from the starting structure too where the guess goes far. A few collinear magnetic orders are tried wherever a moment survives, and the relaxation keeps the starting symmetry unless such an order lowers it. All this is at 0 K, for perfectly ordered crystals, without zero-point energy, spin–orbit coupling, a Hubbard U or long-range dispersion forces. Here r²SCAN relaxes each crystal first and searches its magnetic orders. r²SCANh then relaxes it again on a coarser k-mesh, and its energy is corrected to the usual mesh by the change that r²SCAN shows between the two. That leaves an error of about 2 meV per atom in an insulator, and up to 20 in a metal. Where both functionals give a crystal no moments and a gap of over 0.15 eV, and r²SCAN shows that the coarser mesh displaces its structure, that is corrected in the same way.", "caveats": ["Elemental Ni's magnetic order and energy are in doubt, since its d orbitals have several states. In our tests in HSE06, a ferromagnet of lower symmetry lay 0.05 eV per atom below the cubic one that was compared."]}, "notes": ["Elemental Ni's magnetic order and energy are in doubt, since its d orbitals have several states. In our tests in HSE06, a ferromagnet of lower symmetry lay 0.05 eV per atom below the cubic one that was compared."], "values": {"volume_Å3_per_atom": 18.9, "density_g_per_cm3": 7.87, "formation_energy_eV_per_atom": -0.797, "band_gap_eV": 0.89, "least_direct_gap_eV": 1.52, "magnetic_order": "none"}, "structure": {"cell": {"a": 6.098}, "sites": [["Zr", "4a", 0, 0, 0], ["Ni", "4c", 0.25, 0.25, 0.25], ["Sn", "4b", 0.5, 0.5, 0.5]], "relaxed_in": "r²SCANh", "starting_structure": "a calculated one from the Materials Project", "before_relaxation": {"space_group": "F-43m", "cell": {"a": 6.115}, "sites": [["Zr", "4a", 0, 0, 0], ["Ni", "4c", 0.25, 0.25, 0.25], ["Sn", "4b", 0.5, 0.5, 0.5]]}}, "notes_on_the_results": {"notes": ["Relaxed ZrNiSn: space group F-43m, 3 atoms in the primitive cell, 18.90 Å³ per atom, 7.87 g/cm³", "Neighbours: Zr has 4 Ni at 2.64 Å and 6 Sn at 3.05 Å. Ni has 4 Sn at 2.64 Å and 4 Zr at 2.64 Å. Sn has 4 Ni at 2.64 Å and 6 Zr at 3.05 Å.", "Formation energy: −0.797 eV per atom, from ω-Zr (space group P6/mmm; r²SCANh puts this form 13 meV per atom lower than hcp Zr), ferromagnetic fcc Ni (space group Fm-3m) and grey Sn (space group Fd-3m).", "Magnetism: no moments. No lower state with moments came from a search in r²SCAN, or from a start with high spins in r²SCANh.", "r²SCAN had relaxed the crystal to 19.05 Å³ per atom.", "Band gap (r²SCANh): 0.89 eV, indirect, from Γ to X. The least direct gap is 1.52 eV, at X. On this structure r²SCAN's gap is 0.62 eV, and its least direct gap is 1.16 eV."]}, "run_times": {"this_calculation": ["r²SCAN single point, 5 runs (3 atoms): from 3 s (5×5×5 k-mesh) to 11 s (6×6×6 k-mesh, spin-polarised) on 4 vCPUs, summing to 30 s.", "r²SCAN relaxation (3 atoms, 7×7×7 k-mesh, 4 steps): 12 s on 4 vCPUs (Intel Xeon).", "r²SCANh single point, 4 runs (3 atoms): from 5 s (5×5×5 k-mesh) to 16 s (5×5×5 k-mesh, spin-polarised) on 16 vCPUs (AMD EPYC), summing to 47 s.", "r²SCANh relaxation (3 atoms, 5×5×5 k-mesh, 4 steps): 27 s on 16 vCPUs (Intel Xeon).", "r²SCAN single point with band energies, 2 runs (3 atoms, 7×7×7 k-mesh): 4 s (bands at 6 k-points) and 9 s (bands at 83 k-points) on 4 vCPUs (AMD EPYC).", "r²SCANh single point with band energies (3 atoms, 7×7×7 k-mesh, bands at 2 k-points): 27 s on 16 vCPUs (AMD EPYC).", "Together these used 31 vCPU-minutes."]}}